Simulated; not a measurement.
{"material": "amorphous Hf₀.₇B₀.₃O₁.₈₅ on monolayer MoS₂", "family": "amorphous insulators on monolayer channels", "design": {"channel": "MoS2", "host": "Hf", "guest": "B", "share": 0.3, "nitrogen": 0}, "what": "one periodic stack of amorphous Hf₀.₇B₀.₃O₁.₈₅ and monolayer MoS₂, with two interfaces", "formula": "Hf28Mo12B12H8O78S24", "method": "A stack is periodic, with one perfect trigonal prismatic sheet of 12 formula units between the two faces of a film of the insulator. The film was melted and quenched alone by the learned potential PET-MAD, with every mass set to 25 u, and four hydrogens on each face, which extra anions balance (two H₂O in an oxide). Restraints kept it within 21 Å, the anions apart, and each hydrogen on an anion near its face. That potential, with D3's dispersion, laid the sheet on the film and set the stack's height. Then r²SCAN+rVV10 relaxed its atoms for up to about eight steps at Γ, and r²SCAN at one other k-point lined up the sheet and the film's middle by the potentials at their atoms. The insulator's edges are medians over 6 cells of the glass alone, which PET-MAD quenched and r²SCAN relaxed. They are from PBE0 with 1/ε∞ of exact exchange, in one snapshot of PET-MAD's zero-point and 300 K vibrations. The sheet is cut from the 2H crystal, as r²SCAN+rVV10 relaxes that. Its edges are the free sheet's in HSE06, each moved as spin–orbit coupling moves r²SCAN's. The code is our DFT code, but for the crystal, the spin–orbit shifts and the glass's ε∞, which are VASP's.", "check_against_measurements": {"summary": "This method failed its check, against 20 barriers for holes by photoemission on MoS₂ and WS₂ of one or more layers. A change of insulator was 1.31 eV off (root mean square), where 0.5 was allowed and predicting no change gives 1.28. The values were 1.0 eV off, and the worst, one each of TiO₂ and ZnO, 2.5 eV. Three changes of channel on silica were 0.95 eV off, against 0.57. Six conduction edges by internal photoemission were from 0.4 eV too low to 1.4 eV too high. These figures are from before hydrogen was tethered to the anions in the melt. The channel's gap, which the barrier for electrons subtracts, is unchecked, as are the density, the permittivity and the bonds.", "properties": {}}, "caveats": ["The barriers rest on the dipoles of the film's faces, which the potential and the assumed amount of hydrogen set, and the standard errors leave that out. The potential feels no long-range field, and nothing keeps a film unpolarised. So a stack's barriers are for the film's middle, between faces whose own can differ by 2 eV. An insulator that is grown on a sheet may meet it quite differently, and its screening of the sheet's gap isn't included.", "A stack has a gap if r²SCAN gives it over 0.3 eV at its one k-point. The others are averaged in, and the mean is unsound if they are the majority.", "By our own rule, a cell is partly crystallised if its cations' strongest Bragg peak is over half a perfect crystal's. Glassy ones have 0.15 to 0.4 of it, and some lie between.", "The hybrid's gaps of these glasses can miss those of real films by about 2 eV either way. Silica's is 9.9 eV against a measured 8.9 (Afanas'ev and Stesmans, 2000).", "The quick quench leaves defects in some films, such as molecules of water, or silicon with under four anions."], "against_photoemission": "This very pair wasn't compared. In the check's HfO₂ on multilayer MoS₂, the barrier for holes is 0.19 eV above the median of 2 series of measurements (whose values span 0.2 eV). This design may miss by another amount.", "this_stack": {"electron_barrier_ev": 2.505, "hole_barrier_ev": 2.217, "r2scan_gap_at_one_k_point_ev": 2.104}, "mean_of_all_stacks": {"electron_barrier_ev": 2.389, "hole_barrier_ev": 2.337, "percent_with_a_gap": 100.0}, "partly_crystallised": false, "strongest_bragg_peak_of_the_cations": 0.203, "closest_pair_across_without_hydrogen": {"atoms": "S–O", "angstrom": 2.83}, "hydrogens_on_no_anion": 0, "oxygens_with_two_or_more_hydrogens": 0, "quench_ps": 13.8, "structure_from_learned_potential": {"lattice_angstrom": [[11.0, 0.0, 0.0], [-5.5, 9.526, 0.0], [0.0, 0.0, 24.076]], "sites_fractional": [["Mo", 0.1715, 0.6593, 0.0702], ["S", 0.8385, 0.3261, 0.0053], ["S", 0.8377, 0.3271, 0.1346], ["Mo", 0.3391, 0.9935, 0.0688], ["S", 0.0063, 0.6594, 0.0048], ["S", 0.0045, 0.6605, 0.134], ["Mo", 0.172, 0.1599, 0.0689], ["S", 0.838, 0.8268, 0.0046], ["S", 0.8394, 0.8268, 0.1339], ["Mo", 0.3389, 0.4936, 0.0699], ["S", 0.0049, 0.1608, 0.005], ["S", 0.0072, 0.1605, 0.1338], ["Mo", 0.5063, 0.8267, 0.07], ["S", 0.169, 0.4908, 0.0066], ["S", 0.1718, 0.4932, 0.1349], ["Mo", 0.5059, 0.3269, 0.0691], ["S", 0.1717, 0.9931, 0.004], ["S", 0.1728, 0.9932, 0.1327], ["Mo", 0.6726, 0.6603, 0.0694], ["S", 0.3387, 0.328, 0.0048], ["S", 0.3389, 0.3262, 0.1339], ["Mo", 0.8391, 0.9938, 0.0696], ["S", 0.5059, 0.6604, 0.0053], ["S", 0.5065, 0.6603, 0.1344], ["Mo", 0.6724, 0.1607, 0.0699], ["S", 0.3393, 0.8251, 0.0055], ["S", 0.339, 0.8279, 0.1343], ["Mo", 0.8385, 0.4927, 0.0694], ["S", 0.5065, 0.1601, 0.0046], ["S", 0.5048, 0.1605, 0.1338], ["Mo", 0.0051, 0.8266, 0.0688], ["S", 0.6728, 0.4942, 0.0047], ["S", 0.6722, 0.4936, 0.1338], ["Mo", 0.0036, 0.3256, 0.0704], ["S", 0.6724, 0.9943, 0.0056], ["S", 0.6722, 0.9944, 0.1342], ["Hf", 0.585, 0.5596, 0.7591], ["Hf", 0.3386, 0.5033, 0.8401], ["Hf", 0.9037, 0.431, 0.3662], ["O", 0.4757, 0.9758, 0.3868], ["Hf", 0.901, 0.0078, 0.7031], ["O", 0.1425, 0.5904, 0.6844], ["O", 0.5346, 0.1449, 0.8237], ["Hf", 0.1831, 0.0359, 0.3177], ["B", 0.2384, 0.397, 0.4947], ["O", 0.1126, 0.0821, 0.5384], ["O", 0.1476, 0.288, 0.4637], ["O", 0.3168, 0.5027, 0.3764], ["O", 0.3011, 0.8523, 0.8803], ["O", 0.7689, 0.5805, 0.7782], ["O", 0.0913, 0.0051, 0.2476], ["O", 0.9983, 0.8806, 0.8413], ["O", 0.332, 0.3918, 0.5344], ["B", 0.1789, 0.6981, 0.6459], ["Hf", 0.3469, 0.0261, 0.4463], ["O", 0.5294, 0.2134, 0.416], ["Hf", 0.6175, 0.9153, 0.4239], ["O", 0.3805, 0.2468, 0.6262], ["O", 0.7013, 0.3651, 0.3404], ["O", 0.5853, 0.1917, 0.7259], ["O", 0.7248, 0.93, 0.3591], ["Hf", 0.7565, 0.0209, 0.8296], ["O", 0.2145, 0.3425, 0.6705], ["O", 0.2381, 0.686, 0.5965], ["O", 0.8924, 0.9697, 0.4546], ["O", 0.9702, 0.3386, 0.3075], ["O", 0.9107, 0.625, 0.6282], ["Hf", 0.3195, 0.7026, 0.742], ["O", 0.6758, 0.1185, 0.2982], ["B", 0.3729, 0.7225, 0.6095], ["B", 0.8084, 0.8341, 0.4682], ["O", 0.401, 0.1088, 0.5189], ["Hf", 0.6199, 0.4225, 0.4159], ["O", 0.4988, 0.5196, 0.4387], ["O", 0.6128, 0.6336, 0.6841], ["O", 0.4737, 0.7488, 0.5711], ["O", 0.1864, 0.8184, 0.6611], ["Hf", 0.7961, 0.5998, 0.545], ["O", 0.3276, 0.9588, 0.3166], ["O", 0.7902, 0.9214, 0.7709], ["B", 0.7879, 0.2071, 0.4566], ["O", 0.493, 0.4349, 0.3535], ["O", 0.1965, 0.5428, 0.8004], ["O", 0.6922, 0.9676, 0.6702], ["O", 0.605, 0.9018, 0.8788], ["O", 0.3478, 0.7522, 0.3418], ["Hf", 0.528, 0.2596, 0.5709], ["O", 0.9666, 0.8446, 0.7233], ["B", 0.9425, 0.4522, 0.486], ["O", 0.8308, 0.545, 0.4111], ["B", 0.3456, 0.2356, 0.8758], ["Hf", 0.0575, 0.382, 0.6557], ["Hf", 0.8485, 0.1079, 0.3203], ["Hf", 0.1733, 0.6583, 0.8643], ["O", 0.9674, 0.6041, 0.8645], ["O", 0.0448, 0.8719, 0.3648], ["Hf", 0.021, 0.7373, 0.4203], ["O", 0.2661, 0.531, 0.488], ["O", 0.7399, 0.1618, 0.7822], ["O", 0.1603, 0.751, 0.7872], ["O", 0.6081, 0.1558, 0.6061], ["O", 0.6363, 0.4234, 0.5057], ["Hf", 0.5454, 0.1645, 0.3325], ["O", 0.8598, 0.3879, 0.657], ["O", 0.8719, 0.0466, 0.2466], ["B", 0.0804, 0.9488, 0.5256], ["O", 0.294, 0.5891, 0.8995], ["O", 0.9425, 0.1081, 0.8635], ["O", 0.4473, 0.6376, 0.773], ["Hf", 0.6341, 0.7724, 0.6317], ["Hf", 0.2001, 0.242, 0.5918], ["O", 0.4183, 0.7311, 0.6634], ["Hf", 0.093, 0.0839, 0.8308], ["O", 0.9459, 0.5586, 0.5156], ["O", 0.1187, 0.9374, 0.4717], ["B", 0.8247, 0.4815, 0.6351], ["O", 0.0711, 0.3232, 0.5825], ["O", 0.4224, 0.3685, 0.7545], ["O", 0.1106, 0.0658, 0.6524], ["O", 0.2638, 0.2969, 0.8624], ["O", 0.8364, 0.3155, 0.4945], ["Hf", 0.4836, 0.6291, 0.5051], ["O", 0.4315, 0.8944, 0.7659], ["O", 0.6858, 0.079, 0.4731], ["Hf", 0.2447, 0.626, 0.4091], ["Hf", 0.2765, 0.2081, 0.7113], ["O", 0.0314, 0.4799, 0.4415], ["O", 0.0703, 0.6236, 0.3603], ["B", 0.373, 0.8814, 0.3455], ["O", 0.2291, 0.8031, 0.4384], ["O", 0.5476, 0.5628, 0.8486], ["O", 0.6445, 0.655, 0.564], ["O", 0.2549, 0.0569, 0.7628], ["O", 0.0458, 0.121, 0.3502], ["O", 0.7006, 0.4377, 0.6077], ["O", 0.4396, 0.7464, 0.4487], ["O", 0.6707, 0.7971, 0.4754], ["O", 0.0132, 0.8349, 0.5589], ["O", 0.8346, 0.229, 0.4016], ["O", 0.2663, 0.1209, 0.4003], ["B", 0.4276, 0.4866, 0.3857], ["O", 0.9152, 0.1988, 0.6861], ["Hf", 0.0863, 0.1045, 0.4298], ["O", 0.4849, 0.3142, 0.8882], ["Hf", 0.7066, 0.1593, 0.6732], ["O", 0.846, 0.8722, 0.6356], ["Hf", 0.9624, 0.7334, 0.7895], ["B", 0.6183, 0.1697, 0.7784], ["O", 0.0832, 0.1477, 0.754], ["O", 0.8463, 0.7338, 0.4732], ["O", 0.2736, 0.094, 0.8713], ["O", 0.3967, 0.2057, 0.2949], ["Hf", 0.0244, 0.8483, 0.644], ["Hf", 0.3405, 0.9756, 0.8134], ["H", 0.4227, 0.3024, 0.3062], ["H", 0.0076, 0.0109, 0.2386], ["H", 0.0481, 0.3831, 0.2823], ["H", 0.8027, 0.0255, 0.2181], ["H", 0.8935, 0.5701, 0.8916], ["H", 0.5092, 0.8713, 0.8889], ["H", 0.5306, 0.2609, 0.8774], ["H", 0.5619, 0.4951, 0.8697]]}, "structure_after_r2scan": {"lattice_angstrom": [[11.0, 0.0, 0.0], [-5.5, 9.526, 0.0], [0.0, 0.0, 24.076]], "sites_fractional": [["Mo", 0.2159, 0.6322, 0.0672], ["S", 0.8821, 0.2986, 0.0017], ["S", 0.8801, 0.2997, 0.1317], ["Mo", 0.3815, 0.9662, 0.0672], ["S", 0.0518, 0.6336, 0.0011], ["S", 0.0479, 0.6321, 0.1311], ["Mo", 0.2144, 0.1318, 0.0681], ["S", 0.8819, 0.8, 0.0019], ["S", 0.882, 0.799, 0.1317], ["Mo", 0.3814, 0.4654, 0.0682], ["S", 0.049, 0.1325, 0.0023], ["S", 0.0477, 0.1321, 0.1323], ["Mo", 0.5479, 0.7987, 0.0671], ["S", 0.214, 0.4625, 0.0039], ["S", 0.214, 0.4654, 0.1329], ["Mo", 0.5482, 0.2993, 0.0668], ["S", 0.2153, 0.9674, 0.0023], ["S", 0.2146, 0.9645, 0.1324], ["Mo", 0.7149, 0.6328, 0.0666], ["S", 0.3795, 0.2984, 0.0035], ["S", 0.3822, 0.2986, 0.1328], ["Mo", 0.882, 0.9659, 0.0671], ["S", 0.5466, 0.6314, 0.0021], ["S", 0.5494, 0.6331, 0.1322], ["Mo", 0.7144, 0.133, 0.0666], ["S", 0.3826, 0.8003, 0.003], ["S", 0.3817, 0.7993, 0.1322], ["Mo", 0.8819, 0.466, 0.0659], ["S", 0.5473, 0.1323, 0.0017], ["S", 0.5483, 0.1332, 0.1319], ["Mo", 0.049, 0.7997, 0.0666], ["S", 0.7143, 0.4662, 0.0014], ["S", 0.716, 0.4664, 0.1312], ["Mo", 0.0472, 0.298, 0.0678], ["S", 0.7153, 0.9657, 0.0024], ["S", 0.714, 0.966, 0.131], ["Hf", 0.5638, 0.5653, 0.7615], ["Hf", 0.3226, 0.524, 0.845], ["Hf", 0.8942, 0.4342, 0.3668], ["O", 0.469, 0.9812, 0.3884], ["Hf", 0.8885, 0.0147, 0.7037], ["O", 0.1261, 0.5942, 0.6869], ["O", 0.5207, 0.159, 0.8193], ["Hf", 0.1759, 0.0426, 0.3195], ["B", 0.2277, 0.4045, 0.4957], ["O", 0.1017, 0.0869, 0.5372], ["O", 0.1367, 0.2947, 0.465], ["O", 0.3078, 0.5069, 0.3775], ["O", 0.2762, 0.8699, 0.8829], ["O", 0.7509, 0.5974, 0.7827], ["O", 0.0924, 0.0135, 0.2475], ["O", 0.9783, 0.903, 0.8423], ["O", 0.3206, 0.399, 0.5356], ["B", 0.163, 0.6992, 0.6472], ["Hf", 0.3378, 0.0301, 0.4476], ["O", 0.5197, 0.2181, 0.417], ["Hf", 0.611, 0.9231, 0.4252], ["O", 0.3676, 0.2515, 0.6258], ["O", 0.692, 0.3695, 0.3418], ["O", 0.5642, 0.2091, 0.7197], ["O", 0.7191, 0.9372, 0.3609], ["Hf", 0.7247, 0.0345, 0.8265], ["O", 0.2023, 0.348, 0.6701], ["O", 0.2204, 0.6813, 0.5982], ["O", 0.8836, 0.9744, 0.4558], ["O", 0.9629, 0.3412, 0.3085], ["O", 0.8978, 0.6317, 0.63], ["Hf", 0.3016, 0.7126, 0.744], ["O", 0.6714, 0.1252, 0.3], ["B", 0.3572, 0.7246, 0.6115], ["B", 0.7987, 0.8381, 0.4685], ["O", 0.3901, 0.1132, 0.5199], ["Hf", 0.6109, 0.4275, 0.4173], ["O", 0.4883, 0.5232, 0.4404], ["O", 0.5965, 0.6424, 0.6866], ["O", 0.4576, 0.7489, 0.5729], ["O", 0.1741, 0.822, 0.6608], ["Hf", 0.7856, 0.6077, 0.5467], ["O", 0.3195, 0.9651, 0.3194], ["O", 0.7771, 0.9385, 0.7728], ["B", 0.7802, 0.2133, 0.4588], ["O", 0.4857, 0.4414, 0.3547], ["O", 0.18, 0.5601, 0.8051], ["O", 0.6813, 0.976, 0.6704], ["O", 0.585, 0.9177, 0.8797], ["O", 0.3401, 0.7575, 0.3429], ["Hf", 0.5177, 0.2654, 0.5718], ["O", 0.9521, 0.8529, 0.7243], ["B", 0.9338, 0.4602, 0.4874], ["O", 0.8217, 0.5479, 0.4123], ["B", 0.329, 0.2556, 0.8698], ["Hf", 0.0472, 0.3878, 0.6554], ["Hf", 0.8422, 0.111, 0.3201], ["Hf", 0.1526, 0.6759, 0.8684], ["O", 0.9456, 0.6213, 0.8668], ["O", 0.0383, 0.8758, 0.3658], ["Hf", 0.0118, 0.7402, 0.4214], ["O", 0.2564, 0.5388, 0.4887], ["O", 0.7168, 0.171, 0.7718], ["O", 0.1425, 0.7672, 0.79], ["O", 0.5994, 0.1636, 0.6058], ["O", 0.6266, 0.4296, 0.5068], ["Hf", 0.5382, 0.1695, 0.3336], ["O", 0.8482, 0.3944, 0.6576], ["O", 0.8657, 0.0449, 0.2477], ["B", 0.0672, 0.9519, 0.5261], ["O", 0.2796, 0.6145, 0.9031], ["O", 0.9094, 0.1345, 0.8616], ["O", 0.4225, 0.6388, 0.7729], ["Hf", 0.6211, 0.78, 0.6332], ["Hf", 0.1859, 0.246, 0.5919], ["O", 0.4039, 0.7419, 0.6654], ["Hf", 0.0616, 0.1058, 0.8348], ["O", 0.9364, 0.5668, 0.5168], ["O", 0.108, 0.938, 0.4731], ["B", 0.8124, 0.4878, 0.6363], ["O", 0.0571, 0.3258, 0.5823], ["O", 0.4083, 0.3716, 0.7569], ["O", 0.0954, 0.0723, 0.652], ["O", 0.2429, 0.3166, 0.8658], ["O", 0.8275, 0.3233, 0.496], ["Hf", 0.4743, 0.6348, 0.5063], ["O", 0.4208, 0.9002, 0.7712], ["O", 0.679, 0.0845, 0.4758], ["Hf", 0.2367, 0.6317, 0.4103], ["Hf", 0.2712, 0.2133, 0.7102], ["O", 0.0231, 0.4887, 0.443], ["O", 0.061, 0.6261, 0.3612], ["B", 0.3653, 0.8865, 0.3474], ["O", 0.2212, 0.8078, 0.439], ["O", 0.5342, 0.5905, 0.8503], ["O", 0.6352, 0.6633, 0.5652], ["O", 0.2554, 0.0533, 0.7498], ["O", 0.0386, 0.1251, 0.3518], ["O", 0.6882, 0.4443, 0.6088], ["O", 0.4324, 0.7535, 0.4495], ["O", 0.661, 0.8011, 0.4757], ["O", 0.9958, 0.8402, 0.5603], ["O", 0.8258, 0.235, 0.4038], ["O", 0.2564, 0.1259, 0.4029], ["B", 0.4189, 0.4915, 0.3869], ["O", 0.9063, 0.2066, 0.6869], ["Hf", 0.0779, 0.1106, 0.4324], ["O", 0.4688, 0.3303, 0.8795], ["Hf", 0.6972, 0.1692, 0.6742], ["O", 0.832, 0.876, 0.6378], ["Hf", 0.9441, 0.7502, 0.7934], ["B", 0.5964, 0.1845, 0.7716], ["O", 0.076, 0.1516, 0.7559], ["O", 0.8353, 0.737, 0.4729], ["O", 0.2551, 0.1148, 0.861], ["O", 0.3899, 0.2123, 0.297], ["Hf", 0.0135, 0.8559, 0.6458], ["Hf", 0.3227, 0.9862, 0.8123], ["H", 0.4181, 0.31, 0.3078], ["H", 0.0057, 0.0136, 0.2386], ["H", 0.0521, 0.386, 0.2896], ["H", 0.7925, 0.0074, 0.2199], ["H", 0.8608, 0.5636, 0.8875], ["H", 0.4914, 0.8725, 0.8946], ["H", 0.5129, 0.279, 0.864], ["H", 0.5644, 0.5419, 0.8752]]}, "definitions": "The barrier for holes is the channel's valence edge less the insulator's, and that for electrons is the insulator's conduction edge less the channel's. By our own rule, the glass's valence edge passes over one filled level for every 20 anions, which in oxides usually puts it 0.2 to 0.7 eV under the highest, and with nitrogen can put it further. Its conduction edge passes over up to as many empty levels that are spread over fewer than ten atoms.", "run_times": ["r²SCAN and HSE06 on the channel in our DFT code, 2 runs (3 to 12 atoms): 8 to 30 s each on 16 vCPUs (AMD EPYC, Intel Xeon).", "melt, quench and vibrations of the glass with PET-MAD, 6 runs (114 atoms): 2,538 to 2,713 s each on 4 vCPUs (AMD EPYC).", "r²SCAN relaxation of the glass in our DFT code, 6 runs (114 atoms): 170 to 969 s each on 16 vCPUs (AMD EPYC, Intel Xeon).", "levels of the glass in our DFT code, once with HSE06 and twice with dielectric-dependent PBE0, 6 runs (114 atoms): 505 to 909 s each on 16 vCPUs (AMD EPYC, Intel Xeon).", "melt and quench of the film with PET-MAD, 16 runs (126 atoms): 1,660 to 2,568 s each on 4 vCPUs (AMD EPYC).", "relaxation of the sheet on the film with PET-MAD and D3, 16 runs (162 atoms): 400 to 730 s each on 4 vCPUs (AMD EPYC).", "r²SCAN+rVV10 relaxation of the stack in our DFT code, 16 runs (162 atoms): 93 to 201 s each on 16 vCPUs (AMD EPYC, Intel Xeon)."]}